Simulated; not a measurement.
{"material": "VRh on β-Ga₂O₃(001)", "family": "contacts to zinc oxide and gallium oxide", "design": {"semiconductor": "beta-Ga2O3", "face": "(001)", "contact": "VRh"}, "name": "VRh on β-Ga₂O₃(001)", "semiconductor": "beta-Ga2O3", "semiconductor_face": "(001)", "contact": "VRh", "contact_structure": "relaxed from COD 1523175", "contact_space_group": "P4/mmm", "spin": "none, so any magnetic order is left out", "terminating_element": null, "segregated_element": null, "method": "Periodic cells of alternating semiconductor and contact, each with two interfaces and its own orientation of the contact, which takes the strain. The learned potential PET-MAD chose each cell's endings and arrangement. The DFT code then relaxed all but the semiconductor's middle in r²SCAN (PAW, 480 eV). A barrier joins r²SCAN's Fermi level to the bulk's HSE06 band edges through the electrostatic potential in that middle. It and the interface energy are means of the cell's two interfaces. The interface energy is against the bulk semiconductor and the strained contact, whose strain energy is the learned potential's, at the chemical potentials given, which are in the middle of any range that is left free, and against the pure element for any added atoms. That with no reservoir has each cell at the potentials that favour it least, of those that the two crystals allow. A relaxation has settled once its forces are under 0.12 eV/Å and the next step promises under 0.03 eV, or once they are under 0.35 eV/Å and two steps have gained under 0.03 eV.", "check_against_measurements": {"summary": "This method failed its comparison with measurements on such contacts. Against published electron barriers of 28 contacts on ZnO and β-Ga₂O₃, it was 0.57 eV off (root mean square), and 0.28 eV too low on average. The difference between two contacts was 0.75 eV off, which is worse than the 0.25 eV of predicting none, as it makes barriers vary with the metal far more than measured ones do. Compounds and interface energies are unchecked. That comparison came before the search was made to favour stoichiometric faces, and a rerun of most of its cases was still worse than predicting none. The calculated gaps of ZnO and β-Ga₂O₃ are only 2.50 and 4.19 eV, against a measured 3.35 (as quoted in Allen's thesis, University of Canterbury, 2008) and 4.88 (as quoted by Mock et al., Physical Review B 96, 245205, 2017), so hole barriers are probably too low. So these values are this method's, and aren't known to be a real contact's.", "properties": {}}, "notes": ["with one cell, the barrier is that of the arrangement found, and another search could give a different one", "every interface is clean and at 0 K; the search lets the outer 3 to 4 Å of each crystal mix, which for a reactive metal can take up most or all of the contact, as that may be only 11 Å thick", "the search is short and can miss the lowest arrangement, and the barriers have no image lowering or band bending", "the k-mesh is shifted to leave out the zone's centre, so states at a band's very edge aren't sampled; a negative barrier means that the Fermi level lies in the band, and its size is rough", "in choosing the cells, any more or less O than a stoichiometric face has was priced at whichever end of the semiconductor's range of chemical potentials favours it least"], "caution": "Some of these results are doubtful; see the notes after them.", "electron_barrier_eV": -0.1, "hole_barrier_eV": 4.29, "hse06_band_gap_eV": 4.19, "interface_energy_J_per_m2": 0.22, "interface_energy_with_no_reservoir_J_per_m2": 1.78, "values_are": "means over the cells", "cells_without_a_result": 0, "barrier_standard_error_eV": 0.27, "barrier_standard_error_is": "from the 0.27 eV by which such a contact's cells usually scatter", "chemical_potentials_against_the_elements_eV": {"Ga": -2.61, "O": -1.74, "V": -0.4, "Rh": -0.4}, "cells": [{"contact_face": "(001)", "contact_strains_percent": [0.8, -0.0], "area_angstrom2": 74.5, "formula": "Ga65O104Rh40V48", "electron_barrier_eV": -0.1, "hole_barrier_eV": 4.29, "interface_energy_J_per_m2": 0.22, "k_mesh": [4, 2, 1], "largest_force_eV_per_angstrom": 0.102, "relaxation_settled": true, "thickest_mixed_layer_angstrom": 0.5, "contact_atoms": 88, "contact_atoms_over_3.6_angstrom_from_the_semiconductors": 53, "structure_from_the_learned_potential": {"lattice_angstrom": [[-6.077, 0.0, 0.0], [0.0, -12.256, 0.0], [-3.029, -2.893, 39.793]], "species": ["Rh", "Rh", "Rh", "Rh", "Rh", "Rh", "Rh", "Rh", "Rh", "Rh", "V", "Ga", "V", "V", "V", "V", "V", "V", "V", "O", "O", "O", "O", "O", "O", "O", "O", "Ga", "O", "O", "Ga", "Ga", "Ga", "O", "O", "Ga", "Ga", "Ga", "Ga", "O", "O", "O", "O", "O", "O", "O", "O", "Ga", "Ga", "Ga", "Ga", "O", "O", "O", "O", "Ga", "Ga", "Ga", "Ga", "O", "O", "O", "O", "O", "O", "O", "O", "Ga", "Ga", "Ga", "Ga", "O", "O", "O", "O", "Ga", "Ga", "Ga", "Ga", "O", "O", "O", "O", "O", "O", "O", "O", "Ga", "Ga", "Ga", "Ga", "O", "O", "O", "O", "Ga", "Ga", "Ga", "Ga", "O", "O", "O", "O", "O", "O", "O", "O", "Ga", "Ga", "Ga", "Ga", "O", "O", "O", "O", "Ga", "Ga", "Ga", "Ga", "O", "O", "O", "O", "O", "O", "O", "O", "Ga", "Ga", "Ga", "Ga", "O", "O", "O", "O", "Ga", "Ga", "Ga", "Ga", "O", "O", "O", "O", "O", "O", "O", "O", "Ga", "Ga", "Ga", "Ga", "O", "O", "O", "O", "Ga", "Ga", "Ga", "Ga", "O", "O", "O", "O", "O", "O", "O", "O", "Ga", "Ga", "Ga", "Ga", "O", "O", "Ga", "Ga", "O", "Ga", "O", "Ga", "O", "O", "O", "O", "O", "O", "O", "V", "O", "V", "V", "V", "V", "V", "V", "V", "V", "V", "Rh", "Rh", "Rh", "Rh", "Rh", "Rh", "Rh", "Rh", "Rh", "Rh", "V", "V", "V", "V", "V", "V", "V", "V", "V", "V", "Rh", "Rh", "Rh", "Rh", "Rh", "Rh", "Rh", "Rh", "Rh", "Rh", "V", "V", "V", "V", "V", "V", "V", "V", "V", "V", "Rh", "Rh", "Rh", "Rh", "Rh", "Rh", "Rh", "Rh", "Rh", "Rh", "V", "V", "V", "V", "V", "V", "V", "V", "V", "V"], "cartesian_positions_angstrom": [[-4.09, -9.073, -14.739], [-5.315, -0.497, -14.736], [-4.077, -2.911, -14.789], [-1.64, -1.709, -14.702], [-1.659, -7.818, -14.593], [-0.477, -4.175, -14.513], [-5.26, -6.661, -14.475], [-2.801, -5.428, -14.426], [-0.51, -10.352, -14.224], [-2.898, -11.601, -14.172], [-2.389, -3.27, -13.114], [-4.703, -4.624, -13.011], [-2.548, -9.368, -12.927], [-5.861, -8.421, -12.842], [-0.995, -0.192, -12.612], [-4.814, -11.235, -12.596], [-0.796, -6.308, -12.504], [-3.224, -6.983, -12.454], [-4.484, -1.224, -12.507], [-6.093, -1.862, -11.839], [-4.238, -8.672, -11.789], [-1.476, -8.171, -11.696], [-2.943, -2.118, -11.72], [-4.454, -12.089, -10.872], [-1.404, -12.07, -10.815], [-0.139, -6.067, -10.746], [-3.146, -6.154, -10.714], [-0.058, -2.761, -10.214], [-1.545, -3.829, -10.029], [-4.634, -3.82, -10.032], [-3.085, -2.853, -10.028], [-1.398, -8.92, -9.981], [-4.42, -8.975, -9.96], [-5.97, -9.945, -9.974], [-2.892, -9.964, -9.872], [-4.655, -5.719, -9.579], [-2.94, -11.869, -9.609], [-6.013, -11.852, -9.544], [-1.603, -5.716, -9.513], [-6.054, -1.454, -8.891], [-3.028, -1.436, -8.863], [-4.585, -7.574, -8.813], [-1.53, -7.573, -8.765], [-4.531, -11.64, -8.191], [-3.063, -5.496, -8.161], [-0.014, -5.509, -8.159], [-1.482, -11.657, -8.165], [-4.54, -1.269, -7.419], [-1.5, -1.271, -7.409], [-0.016, -7.39, -7.375], [-3.054, -7.388, -7.375], [-1.514, -3.194, -7.217], [-4.541, -3.192, -7.217], [-0.015, -9.333, -7.193], [-3.057, -9.326, -7.169], [-6.064, -4.169, -6.826], [-1.536, -10.324, -6.812], [-4.573, -10.328, -6.811], [-3.03, -4.176, -6.807], [-4.57, -7.029, -6.268], [-3.025, -0.919, -6.286], [-1.533, -7.02, -6.26], [0.018, -0.928, -6.289], [-4.562, -10.783, -5.058], [-3.037, -4.639, -5.057], [-1.522, -10.779, -5.057], [0.002, -4.627, -5.068], [-4.557, -7.505, -4.484], [-3.038, -1.377, -4.484], [-1.519, -7.505, -4.484], [0.0, -1.377, -4.484], [-4.557, -2.371, -4.196], [-3.038, -8.498, -4.196], [-1.519, -2.371, -4.196], [0.0, -8.498, -4.196], [-4.557, -4.28, -3.866], [-3.038, -10.408, -3.866], [-1.519, -4.28, -3.866], [0.0, -10.408, -3.866], [-4.557, -6.171, -3.178], [-3.038, -0.043, -3.178], [-1.519, -6.171, -3.178], [0.0, -0.043, -3.178], [-4.557, -10.242, -2.462], [-3.038, -4.115, -2.462], [-1.519, -10.242, -2.462], [0.0, -4.115, -2.462], [-4.557, -12.133, -1.775], [-3.038, -6.005, -1.775], [-1.519, -12.133, -1.775], [0.0, -6.005, -1.775], [-4.557, -1.787, -1.445], [-3.038, -7.915, -1.445], [-1.519, -1.787, -1.445], [0.0, -7.915, -1.445], [-4.557, -8.908, -1.156], [-3.038, -2.78, -1.156], [-1.519, -8.908, -1.156], [0.0, -2.78, -1.156], [-4.557, -5.652, -0.616], [-3.038, -11.78, -0.616], [-1.519, -5.652, -0.616], [0.0, -11.78, -0.616], [-4.557, -9.376, 0.616], [-3.038, -3.248, 0.616], [-1.519, -9.376, 0.616], [0.0, -3.248, 0.616], [-4.557, -6.119, 1.156], [-3.038, -12.247, 1.156], [-1.519, -6.119, 1.156], [0.0, -12.247, 1.156], [-4.557, -0.985, 1.445], [-3.038, -7.113, 1.445], [-1.519, -0.985, 1.445], [0.0, -7.113, 1.445], [-4.557, -2.894, 1.775], [-3.038, -9.022, 1.775], [-1.519, -2.894, 1.775], [0.0, -9.022, 1.775], [-4.557, -4.785, 2.462], [-3.038, -10.913, 2.462], [-1.519, -4.785, 2.462], [0.0, -10.913, 2.462], [-4.557, -8.857, 3.178], [-3.038, -2.729, 3.178], [-1.519, -8.857, 3.178], [0.0, -2.729, 3.178], [-4.557, -10.747, 3.866], [-3.038, -4.619, 3.866], [-1.519, -10.747, 3.866], [0.0, -4.619, 3.866], [-4.557, -0.401, 4.196], [-3.038, -6.529, 4.196], [-1.519, -0.401, 4.196], [0.0, -6.529, 4.196], [-4.557, -7.522, 4.484], [-3.038, -1.394, 4.484], [-1.519, -7.522, 4.484], [0.0, -1.394, 4.484], [-4.56, -4.274, 5.063], [-3.036, -10.355, 5.04], [-1.522, -4.27, 5.066], [0.004, -10.381, 5.067], [-4.574, -7.956, 6.282], [-3.008, -1.881, 6.276], [-1.54, -7.972, 6.27], [0.006, -1.874, 6.285], [-3.028, -10.842, 6.78], [-4.572, -4.717, 6.818], [-1.536, -4.701, 6.822], [-6.057, -10.868, 6.824], [-4.528, -11.855, 7.125], [-1.518, -11.824, 7.16], [-0.021, -5.688, 7.238], [-3.051, -5.695, 7.244], [-0.026, -7.628, 7.386], [-3.055, -7.631, 7.392], [-4.541, -1.511, 7.388], [-1.492, -1.475, 7.429], [-3.079, -9.504, 8.133], [-0.041, -9.496, 8.144], [-4.531, -3.394, 8.16], [-1.489, -3.408, 8.218], [-1.523, -7.475, 8.815], [-3.024, -1.366, 8.81], [-4.624, -7.465, 8.86], [-0.01, -1.291, 8.883], [-1.584, -9.392, 9.482], [-4.638, -9.342, 9.522], [-5.979, -3.11, 9.528], [-2.949, -3.185, 9.558], [-4.742, -11.214, 9.759], [-1.671, -11.254, 9.892], [-1.403, -6.065, 9.948], [-3.231, -12.197, 9.935], [-5.98, -5.015, 10.059], [-4.472, -6.085, 10.056], [-2.94, -5.071, 10.049], [-0.154, -0.044, 10.397], [-3.087, -8.859, 10.734], [-4.435, -2.908, 10.751], [-1.36, -2.862, 10.907], [-0.24, -9.165, 10.92], [-1.319, -6.636, 11.712], [-3.284, -0.642, 11.685], [-4.345, -6.764, 11.776], [-1.756, -8.443, 12.315], [-4.428, -10.591, 12.355], [-4.032, -8.676, 12.513], [-1.544, -1.469, 12.506], [-0.701, -3.8, 12.511], [-4.134, -2.47, 12.536], [-0.31, -10.147, 12.692], [-2.686, -5.595, 12.829], [-2.657, -11.293, 12.806], [-5.136, -0.269, 12.768], [-5.812, -6.327, 12.907], [-4.742, -4.563, 14.174], [-2.312, -3.367, 14.243], [-5.94, -8.256, 14.425], [-5.909, -2.126, 14.33], [-1.001, -11.928, 14.546], [-3.459, -7.107, 14.56], [-2.218, -9.475, 14.567], [-4.625, -10.67, 14.589], [-3.414, -0.892, 14.602], [-1.111, -5.803, 14.858], [-5.263, -0.268, 16.289], [-2.851, -11.224, 16.374], [-0.375, -10.059, 16.366], [-4.135, -2.766, 16.212], [-1.629, -1.581, 16.234], [-5.218, -6.518, 16.308], [-3.053, -5.082, 16.242], [-0.385, -3.859, 16.215], [-4.124, -8.914, 16.402], [-1.68, -7.798, 16.404], [-1.037, -11.969, 18.03], [-4.68, -10.741, 18.21], [-2.251, -9.491, 18.279], [-5.913, -2.14, 18.048], [-3.473, -0.927, 18.021], [-1.065, -5.775, 17.908], [-4.706, -4.554, 18.044], [-2.272, -3.346, 17.998], [-5.908, -8.253, 18.257], [-3.49, -7.0, 18.142], [-5.326, -0.432, 19.882], [-2.815, -11.533, 19.885], [-0.456, -10.29, 19.897], [-4.082, -2.767, 19.902], [-1.662, -1.607, 19.898], [-5.352, -6.188, 19.87], [-2.855, -5.049, 19.891], [-0.497, -3.932, 19.896], [-4.074, -8.858, 19.866], [-1.632, -7.403, 19.846], [-1.048, -11.941, 21.785], [-4.681, -10.729, 21.588], [-2.256, -9.478, 21.488], [-5.929, -2.12, 21.726], [-3.486, -0.91, 21.711], [-1.05, -5.792, 21.792], [-4.703, -4.57, 21.786], [-2.28, -3.355, 21.832], [-5.905, -8.252, 21.464], [-3.478, -7.02, 21.552], [-5.231, -0.343, 23.513], [-2.943, -11.181, 23.43], [-0.378, -9.983, 23.379], [-4.16, -2.583, 23.528], [-1.746, -1.475, 23.524], [-5.283, -6.656, 23.397], [-2.961, -5.358, 23.43], [-0.356, -3.861, 23.491], [-4.045, -8.843, 23.42], [-1.637, -7.808, 23.397]]}, "structure_relaxed_in_r2scan": {"lattice_angstrom": [[-6.077, 0.0, 0.0], [0.0, -12.256, 0.0], [-3.034, -2.883, 39.881]], "species": ["Rh", "Rh", "Rh", "Rh", "Rh", "Rh", "Rh", "Rh", "Rh", "Rh", "V", "Ga", "V", "V", "V", "V", "V", "V", "V", "O", "O", "O", "O", "O", "O", "O", "O", "Ga", "O", "O", "Ga", "Ga", "Ga", "O", "O", "Ga", "Ga", "Ga", "Ga", "O", "O", "O", "O", "O", "O", "O", "O", "Ga", "Ga", "Ga", "Ga", "O", "O", "O", "O", "Ga", "Ga", "Ga", "Ga", "O", "O", "O", "O", "O", "O", "O", "O", "Ga", "Ga", "Ga", "Ga", "O", "O", "O", "O", "Ga", "Ga", "Ga", "Ga", "O", "O", "O", "O", "O", "O", "O", "O", "Ga", "Ga", "Ga", "Ga", "O", "O", "O", "O", "Ga", "Ga", "Ga", "Ga", "O", "O", "O", "O", "O", "O", "O", "O", "Ga", "Ga", "Ga", "Ga", "O", "O", "O", "O", "Ga", "Ga", "Ga", "Ga", "O", "O", "O", "O", "O", "O", "O", "O", "Ga", "Ga", "Ga", "Ga", "O", "O", "O", "O", "Ga", "Ga", "Ga", "Ga", "O", "O", "O", "O", "O", "O", "O", "O", "Ga", "Ga", "Ga", "Ga", "O", "O", "O", "O", "Ga", "Ga", "Ga", "Ga", "O", "O", "O", "O", "O", "O", "O", "O", "Ga", "Ga", "Ga", "Ga", "O", "O", "Ga", "Ga", "O", "Ga", "O", "Ga", "O", "O", "O", "O", "O", "O", "O", "V", "O", "V", "V", "V", "V", "V", "V", "V", "V", "V", "Rh", "Rh", "Rh", "Rh", "Rh", "Rh", "Rh", "Rh", "Rh", "Rh", "V", "V", "V", "V", "V", "V", "V", "V", "V", "V", "Rh", "Rh", "Rh", "Rh", "Rh", "Rh", "Rh", "Rh", "Rh", "Rh", "V", "V", "V", "V", "V", "V", "V", "V", "V", "V", "Rh", "Rh", "Rh", "Rh", "Rh", "Rh", "Rh", "Rh", "Rh", "Rh", "V", "V", "V", "V", "V", "V", "V", "V", "V", "V"], "cartesian_positions_angstrom": [[-4.106, -9.083, -14.602], [-5.327, -0.505, -14.743], [-4.08, -2.947, -14.784], [-1.637, -1.704, -14.578], [-1.676, -7.833, -14.557], [-0.495, -4.201, -14.583], [-5.298, -6.683, -14.538], [-2.828, -5.453, -14.466], [-0.512, -10.372, -14.216], [-2.903, -11.583, -14.214], [-2.398, -3.338, -13.103], [-4.749, -4.704, -13.051], [-2.538, -9.406, -12.843], [-5.885, -8.424, -12.889], [-0.983, -0.208, -12.628], [-4.763, -11.133, -12.618], [-0.828, -6.251, -12.51], [-3.292, -7.054, -12.532], [-4.448, -1.117, -12.555], [-6.041, -1.808, -11.805], [-4.322, -8.662, -11.709], [-1.438, -8.212, -11.655], [-2.946, -2.147, -11.731], [-4.438, -12.021, -10.837], [-1.391, -12.049, -10.777], [-0.155, -6.081, -10.698], [-3.143, -6.196, -10.694], [-0.056, -2.754, -10.234], [-1.546, -3.815, -9.978], [-4.636, -3.807, -9.966], [-3.088, -2.838, -10.042], [-1.39, -8.91, -9.945], [-4.427, -8.964, -9.904], [-5.97, -9.932, -9.816], [-2.892, -9.938, -9.801], [-4.666, -5.722, -9.625], [-2.916, -11.85, -9.633], [-5.989, -11.85, -9.566], [-1.63, -5.716, -9.535], [-6.05, -1.452, -8.862], [-3.028, -1.426, -8.846], [-4.583, -7.562, -8.745], [-1.531, -7.566, -8.712], [-4.54, -11.644, -8.14], [-3.048, -5.484, -8.128], [-0.006, -5.5, -8.126], [-1.492, -11.654, -8.119], [-4.539, -1.252, -7.428], [-1.495, -1.251, -7.42], [-0.017, -7.355, -7.371], [-3.056, -7.358, -7.375], [-1.507, -3.169, -7.148], [-4.535, -3.17, -7.142], [-0.019, -9.301, -7.08], [-3.064, -9.302, -7.085], [-6.058, -4.16, -6.832], [-1.541, -10.314, -6.811], [-4.58, -10.322, -6.807], [-3.021, -4.164, -6.808], [-4.568, -6.997, -6.233], [-3.023, -0.916, -6.263], [-1.536, -6.992, -6.227], [0.019, -0.919, -6.264], [-4.561, -10.77, -5.027], [-3.036, -4.617, -5.032], [-1.523, -10.764, -5.029], [0.003, -4.606, -5.043], [-4.557, -7.505, -4.484], [-3.038, -1.377, -4.484], [-1.519, -7.505, -4.484], [0.0, -1.377, -4.484], [-4.557, -2.371, -4.196], [-3.038, -8.498, -4.196], [-1.519, -2.371, -4.196], [0.0, -8.498, -4.196], [-4.557, -4.28, -3.866], [-3.038, -10.408, -3.866], [-1.519, -4.28, -3.866], [0.0, -10.408, -3.866], [-4.557, -6.171, -3.178], [-3.038, -0.043, -3.178], [-1.519, -6.171, -3.178], [0.0, -0.043, -3.178], [-4.557, -10.242, -2.462], [-3.038, -4.115, -2.462], [-1.519, -10.242, -2.462], [0.0, -4.115, -2.462], [-4.557, -12.133, -1.775], [-3.038, -6.005, -1.775], [-1.519, -12.133, -1.775], [0.0, -6.005, -1.775], [-4.557, -1.787, -1.445], [-3.038, -7.915, -1.445], [-1.519, -1.787, -1.445], [0.0, -7.915, -1.445], [-4.557, -8.908, -1.156], [-3.038, -2.78, -1.156], [-1.519, -8.908, -1.156], [0.0, -2.78, -1.156], [-4.557, -5.652, -0.616], [-3.038, -11.78, -0.616], [-1.519, -5.652, -0.616], [0.0, -11.78, -0.616], [-4.557, -9.376, 0.616], [-3.038, -3.248, 0.616], [-1.519, -9.376, 0.616], [0.0, -3.248, 0.616], [-4.557, -6.119, 1.156], [-3.038, -12.247, 1.156], [-1.519, -6.119, 1.156], [0.0, -12.247, 1.156], [-4.557, -0.985, 1.445], [-3.038, -7.113, 1.445], [-1.519, -0.985, 1.445], [0.0, -7.113, 1.445], [-4.557, -2.894, 1.775], [-3.038, -9.022, 1.775], [-1.519, -2.894, 1.775], [0.0, -9.022, 1.775], [-4.557, -4.785, 2.462], [-3.038, -10.913, 2.462], [-1.519, -4.785, 2.462], [0.0, -10.913, 2.462], [-4.557, -8.857, 3.178], [-3.038, -2.729, 3.178], [-1.519, -8.857, 3.178], [0.0, -2.729, 3.178], [-4.557, -10.747, 3.866], [-3.038, -4.619, 3.866], [-1.519, -10.747, 3.866], [0.0, -4.619, 3.866], [-4.557, -0.401, 4.196], [-3.038, -6.529, 4.196], [-1.519, -0.401, 4.196], [0.0, -6.529, 4.196], [-4.557, -7.522, 4.484], [-3.038, -1.394, 4.484], [-1.519, -7.522, 4.484], [0.0, -1.394, 4.484], [-4.558, -4.282, 5.029], [-3.035, -10.381, 5.019], [-1.523, -4.281, 5.037], [0.006, -10.398, 5.04], [-4.57, -7.989, 6.25], [-3.004, -1.883, 6.252], [-1.532, -7.995, 6.245], [0.018, -1.888, 6.25], [-3.016, -10.855, 6.791], [-4.572, -4.724, 6.808], [-1.536, -4.713, 6.818], [-6.049, -10.875, 6.829], [-4.522, -11.871, 7.058], [-1.503, -11.859, 7.064], [-0.018, -5.721, 7.122], [-3.052, -5.728, 7.141], [-0.016, -7.654, 7.39], [-3.052, -7.663, 7.395], [-4.532, -1.526, 7.406], [-1.476, -1.505, 7.429], [-3.055, -9.513, 8.1], [-0.024, -9.511, 8.124], [-4.516, -3.398, 8.107], [-1.481, -3.406, 8.163], [-1.508, -7.476, 8.791], [-2.994, -1.37, 8.802], [-4.603, -7.484, 8.812], [0.032, -1.317, 8.821], [-1.591, -9.395, 9.506], [-4.659, -9.354, 9.575], [-5.929, -3.135, 9.53], [-2.893, -3.185, 9.599], [-4.658, -11.237, 9.732], [-1.59, -11.269, 9.768], [-1.381, -6.075, 9.955], [-3.137, -12.211, 9.982], [-5.944, -5.058, 9.888], [-4.442, -6.093, 10.012], [-2.918, -5.089, 9.922], [-0.078, -0.038, 10.358], [-3.098, -8.868, 10.699], [-4.408, -2.932, 10.72], [-1.322, -2.928, 10.852], [-0.21, -9.144, 10.874], [-1.301, -6.465, 11.753], [-3.102, -0.606, 11.722], [-4.314, -6.75, 11.726], [-1.795, -8.376, 12.36], [-4.503, -10.594, 12.394], [-4.02, -8.713, 12.528], [-1.242, -1.529, 12.457], [-0.665, -3.825, 12.547], [-4.376, -2.543, 12.587], [-0.41, -10.157, 12.707], [-2.824, -5.624, 12.898], [-2.734, -11.274, 12.875], [-5.214, -0.299, 12.806], [-5.723, -6.42, 12.984], [-4.795, -4.548, 14.216], [-2.37, -3.361, 14.28], [-5.971, -8.271, 14.468], [-5.991, -2.117, 14.563], [-1.045, -11.921, 14.538], [-3.527, -7.075, 14.598], [-2.271, -9.44, 14.628], [-4.687, -10.654, 14.621], [-3.517, -0.896, 14.63], [-1.162, -5.798, 14.746], [-5.286, -0.212, 16.347], [-2.847, -11.228, 16.401], [-0.443, -10.09, 16.428], [-4.135, -2.786, 16.242], [-1.709, -1.54, 16.291], [-5.297, -6.504, 16.358], [-3.058, -5.108, 16.283], [-0.459, -3.96, 16.275], [-4.185, -8.93, 16.446], [-1.694, -7.771, 16.421], [-1.072, -11.975, 18.176], [-4.714, -10.726, 18.32], [-2.295, -9.479, 18.341], [-5.95, -2.148, 18.055], [-3.513, -0.934, 18.08], [-1.105, -5.791, 18.025], [-4.749, -4.566, 18.086], [-2.313, -3.359, 18.064], [-5.948, -8.249, 18.323], [-3.523, -7.008, 18.171], [-5.33, -0.516, 19.92], [-2.895, -11.554, 19.924], [-0.505, -10.214, 19.93], [-4.109, -2.824, 19.973], [-1.668, -1.689, 19.955], [-5.362, -6.185, 19.947], [-2.921, -5.06, 19.968], [-0.523, -3.944, 19.962], [-4.072, -8.753, 19.935], [-1.642, -7.365, 19.938], [-1.066, -11.96, 21.698], [-4.71, -10.735, 21.543], [-2.289, -9.488, 21.541], [-5.951, -2.124, 21.812], [-3.503, -0.917, 21.762], [-1.09, -5.796, 21.888], [-4.738, -4.573, 21.864], [-2.303, -3.351, 21.93], [-5.943, -8.256, 21.565], [-3.503, -7.026, 21.69], [-5.289, -0.258, 23.578], [-2.941, -11.233, 23.478], [-0.386, -10.126, 23.458], [-4.175, -2.546, 23.604], [-1.736, -1.409, 23.603], [-5.337, -6.638, 23.473], [-3.014, -5.277, 23.535], [-0.341, -3.872, 23.615], [-4.094, -8.921, 23.49], [-1.648, -7.846, 23.472]]}}], "notes_on_the_results": {"notes": ["in cell 1 the two interfaces together hold much more O than the semiconductor's formula gives, as the search could add and remove atoms; a real contact with less O to draw on could have another barrier", "at electron barriers under 0.31 eV the Fermi level is inside r²SCAN's own conduction band, whose electrons may hold the barrier up", "the search could add or remove atoms at the chemical potentials given, as if from a reservoir, and the interface energy includes what that gained; had the two crystals been their only source, with pure elements left over, the same cells would give 1.78 J/m², or less if those elements reacted in turn", "the valence edge is the highest level on the k-mesh, without spin–orbit coupling, so the gap and the hole barrier may be a little over this method's converged values"]}, "run_times": ["structure search with the learned potential PET-MAD (257 atoms): 1,900 s on 16 vCPUs (AMD EPYC).", "r²SCAN relaxation (257 atoms): 1,028 s on 16 vCPUs (AMD EPYC).", "r²SCAN single point (257 atoms): 541 s on 60 vCPUs (AMD EPYC)."]}